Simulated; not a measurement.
{"formula": "TiMnIrGe", "space_group": "F-43m", "property": "surface energy and band edges", "of": {"face": "(1 1 1)", "terminations": ["Ti, with Ir at 0.86 Å beneath it as cut", "Mn, with Ge at 0.86 Å beneath it as cut"]}, "method": {"name": "r²SCAN on a slab, with HSE06 for the band edges that are marked so", "program": "dft", "known_error": "In our tests on ten faces, ionisation energies were on average 0.4 eV off in HSE06 and 0.8 in r²SCAN, and up to 1.1 and 1.7 too low (MgO), and seven faces' affinities 0.3 and 0.4 eV off on average, and up to 0.9 and 1.2; the surface energy is untested."}, "notes": ["The slab has no spin, so any moment that Mn would take up at the face is left out.", "The band edges given are the crystal's own.", "The surface stress is rough: in our test on one face of a metal, it went from 0.8 to 1.9 N/m with the mesh and the thickness.", "The slab's two sides differ, so its energy and stress are their means, and any pair of numbers is in the order of the terminations.", "The slab is bare and stoichiometric. A learned potential (PET-OMat) chose its cut and starting positions, from which r²SCAN relaxed it, with its middle held. A reconstruction may have been missed.", "The values leave out spin–orbit coupling.", "The remaining notes are on the crystal's structure and ground state.", "In an intermetallic compound, boride, carbide or silicide of a transition metal, the gap in r²SCAN can be too wide as well as too narrow."], "caution": "Some of these results are doubtful; see the notes after them.", "values": {"mean_surface_energy_J_per_m2": 2.58, "ionisation_energy_eV": [3.32, 3.32], "electron_affinity_eV": [2.85, 2.85], "ionisation_energy_hse06_eV": [3.49, 3.43], "electron_affinity_hse06_eV": [2.24, 2.18], "work_function_eV": [3.58, 3.58], "mean_tensile_surface_stress_averaged_over_directions_N_per_m": 1.8, "outer_atoms_move_out_from_slab_middle_A": [{"Ti": -0.12}, {"Mn": -0.27}]}, "structure": {"cell": {"a": 5.969}, "sites": [["Ti", "4a", 0, 0, 0], ["Mn", "4c", 0.25, 0.25, 0.25], ["Ir", "4d", 0.75, 0.75, 0.75], ["Ge", "4b", 0.5, 0.5, 0.5]], "relaxed_in": "r²SCAN", "starting_structure": "a calculated one from the Open Quantum Materials Database", "slab": {"atoms": 28, "thickness_A": 24.1, "surface_cell": {"a": 4.22, "b": 4.22, "gamma": 120.0}}}, "ground_state": {"method": "r²SCAN", "program": "dft", "energy_above_hull_meV_per_atom": 134, "magnetic_order": "none"}, "notes_on_the_results": {"notes": ["The slab has no gap, because its faces have states of their own or charge passes between them. Moments or a larger reconstruction could open a gap and lower the energy.", "In the slab's middle the Fermi level lies 0.3 eV under the crystal's gap. In a thick crystal, charge would pass between the face and the inside and bend the bands, so the ionisation energy and the affinity may be too low by about as much.", "The band edges in HSE06 rest on its gap for the crystal, of 1.25 eV. In our tests on eight semiconductors of Ru or Ir, HSE06's gaps were 0.3 eV wider than measured on average, and r²SCAN's were the nearer in six.", "HSE06 was run on a mesh that is coarse for a slab with no gap, so its band edges are less sure.", "The cut breaks 19.4 Ti–Ge (2.98 Å), 19.4 Ti–Mn (2.58 Å), 6.5 Ir–Ge (2.58 Å), 6.5 Mn–Ge (2.58 Å) and 6.5 Ti–Ir (2.58 Å) bonds per nm², besides 19.4 Mn–Ir (2.98 Å) contacts, for the two new faces together."]}, "run_times": {"this_property": ["The learned potential PET-OMat, first guess at the structure, which DFT may not use (4 atoms): 9 s on 4 vCPUs (AMD EPYC).", "The learned potential PET-OMat, screening and relaxations of candidate slabs, 3 runs (at most 128 atoms): from 33 s (1 face) to 89 s (7 faces) on 16 vCPUs (AMD EPYC), summing to 2.6 min.", "r²SCAN relaxation in a fixed cell, 9 runs (cell with vacuum): from 15 s (20 atoms, 36 k-points, 6 steps) to 71 s (56 atoms, 49 k-points, 4 steps) on 16 vCPUs (AMD EPYC), summing to 5.6 min.", "r²SCAN single point, 8 runs (cell with vacuum): from 24 s (20 atoms, 169 k-points) to 1.7 min (56 atoms, 100 k-points) on 16 vCPUs, summing to 7.2 min.", "r²SCAN single point, 11 runs: from 11 s (4 atoms, 490 k-points) to 89 s (8 atoms, 2,200 k-points) on 4 vCPUs (AMD EPYC), summing to 8.5 min.", "HSE06 single point with band energies (4 atoms, 7×7×7 k-mesh, bands at 3 k-points): 14 s on 16 vCPUs (AMD EPYC).", "r²SCAN single point with band energies (4 atoms, 7×7×7 k-mesh, bands at 1 k-point): 4 s on 4 vCPUs (AMD EPYC).", "HSE06 single point, 2 runs (cell with vacuum): 1.7 min (28 atoms, 20 k-points) and 4.5 min (40 atoms, 16 k-points) on 16 vCPUs (AMD EPYC).", "HSE06 single point (20 atoms, 25 k-points, cell with vacuum): 13 min on 16 vCPUs (AMD EPYC).", "Together these used 9.8 vCPU-hours.", "These runs were for 4 cuts of its faces together."]}}